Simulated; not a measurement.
{"material": "Ti₂Cu₃ on 3C-SiC(001)", "family": "contacts to silicon carbide", "design": {"semiconductor": "3C-SiC", "face": "(001)", "contact": "Ti2Cu3"}, "name": "Ti₂Cu₃ on 3C-SiC(001)", "semiconductor": "3C-SiC", "semiconductor_face": "(001)", "contact": "Ti2Cu3", "contact_structure": "relaxed from COD 1525232", "contact_space_group": "P4/nmm", "spin": "none, so any magnetic order is left out", "terminating_element": null, "segregated_element": null, "method": "Periodic cells of alternating semiconductor and contact, each with two interfaces and its own orientation of the contact, which takes the strain. The learned potential PET-MAD chose each cell's endings and arrangement. Our DFT code then relaxed all but the semiconductor's middle in r²SCAN (PAW, 480 eV). A barrier joins r²SCAN's Fermi level to the bulk's HSE06 band edges through the electrostatic potential in that middle, with spin–orbit coupling in the valence edge. It and the interface energy are means of the cell's two interfaces. The interface energy is against the bulk semiconductor and the strained contact, whose strain energy is the learned potential's, at the chemical potentials given, which are in the middle of any range that is left free, and against the pure element for any added atoms. That with no reservoir has each cell at the potentials that favour it least, of those that the two crystals allow. A relaxation has settled once its forces are under 0.12 eV/Å and the next step promises under 0.03 eV, or once they are under 0.35 eV/Å and two steps have gained under 0.03 eV.", "check_against_measurements": {"summary": "This method failed its comparison with measurements on such contacts. Against 8 published barriers of cleanly laid or reacted contacts on bare 6H-SiC, it was 0.39 eV off (root mean square), and 0.18 eV too high on average. Seven more, on oxygen-covered 3C-SiC, were 0.71 eV too low. Over all 15, the difference between two contacts was 0.51 eV off, which is worse than the 0.41 eV of predicting none, and had the right sign in only 12 of 23 pairs that differ by 0.2 eV or more. Most compounds, and interface energies, are unchecked. The calculated gaps are 0.11 to 0.14 eV under the measured ones in Hara's thesis (Kyoto University). So these values are this method's, and aren't known to be a real contact's.", "properties": {}}, "notes": ["with one cell, the barrier is that of the arrangement found, and another search could give a different one", "every interface is clean and at 0 K; the search lets the outer 3 to 4 Å of each crystal mix, which for a reactive metal can take up most or all of the contact, as that may be only 11 Å thick", "the search is short and can miss the lowest arrangement, and the barriers have no image lowering or band bending", "the k-mesh is shifted to leave out the zone's centre, so states at a band's very edge aren't sampled; a negative barrier means that the Fermi level lies in the band, and its size is rough", "VASP supplied the band edges' small steps from the k-mesh to the true extrema, and the spin–orbit shift"], "caution": "Some of these results are doubtful; see the notes after them.", "electron_barrier_eV": -0.25, "hole_barrier_eV": 2.47, "hse06_band_gap_eV": 2.22, "interface_energy_J_per_m2": 0.42, "interface_energy_with_no_reservoir_J_per_m2": 1.0, "values_are": "means over the cells", "cells_without_a_result": 0, "barrier_standard_error_eV": 0.27, "barrier_standard_error_is": "from the 0.27 eV by which such a contact's cells usually scatter", "chemical_potentials_against_the_elements_eV": {"Si": -0.36, "C": -0.36, "Ti": -0.16, "Cu": -0.11}, "cells": [{"contact_face": "(001)", "contact_strains_percent": [-1.4, -1.4], "area_angstrom2": 37.9, "formula": "C40Cu24Si36Ti24", "electron_barrier_eV": -0.25, "hole_barrier_eV": 2.47, "interface_energy_J_per_m2": 0.42, "rough_electron_barriers_at_the_semiconductors_upper_and_lower_faces_from_the_field_in_its_middle_eV": [-0.18, -0.31], "k_mesh": [4, 4, 1], "largest_force_eV_per_angstrom": 0.052, "relaxation_settled": true, "thickest_mixed_layer_angstrom": 0.0, "contact_atoms": 48, "contact_atoms_over_3.6_angstrom_from_the_semiconductors": 32, "structure_from_the_learned_potential": {"lattice_angstrom": [[6.157, 0.0, 0.0], [0.0, 6.157, 0.0], [3.074, -0.009, 37.166]], "species": ["Cu", "Cu", "Cu", "Cu", "Ti", "Ti", "Ti", "Ti", "Ti", "Ti", "Ti", "Ti", "C", "C", "C", "C", "Si", "Si", "Si", "Si", "C", "C", "C", "C", "Si", "Si", "Si", "Si", "C", "C", "C", "C", "Si", "Si", "Si", "Si", "C", "C", "C", "C", "Si", "Si", "Si", "Si", "C", "C", "C", "C", "Si", "Si", "Si", "Si", "C", "C", "C", "C", "Si", "Si", "Si", "Si", "C", "C", "C", "C", "Si", "Si", "Si", "Si", "C", "C", "C", "C", "Si", "Si", "Si", "Si", "C", "C", "C", "C", "Si", "Si", "Si", "Si", "C", "C", "C", "C", "Ti", "Ti", "Ti", "Ti", "Ti", "Ti", "Ti", "Ti", "Cu", "Cu", "Cu", "Cu", "Cu", "Cu", "Cu", "Cu", "Ti", "Ti", "Ti", "Ti", "Cu", "Cu", "Cu", "Cu", "Cu", "Cu", "Cu", "Cu", "Ti", "Ti", "Ti", "Ti", "Cu", "Cu", "Cu", "Cu"], "cartesian_positions_angstrom": [[3.08, 4.625, -13.335], [3.079, 1.546, -13.335], [0.001, 1.546, -13.335], [0.001, 4.625, -13.335], [1.539, 3.083, -11.885], [4.618, 3.083, -11.885], [4.618, 0.005, -11.885], [1.539, 0.004, -11.885], [0.002, 1.543, -10.249], [3.081, 1.543, -10.249], [0.002, 4.622, -10.249], [3.081, 4.622, -10.249], [1.539, 3.082, -9.413], [1.539, 0.004, -9.413], [4.618, 0.004, -9.413], [4.618, 3.082, -9.413], [6.158, 6.161, -8.166], [6.157, 3.082, -8.166], [3.079, 3.082, -8.166], [3.079, 6.161, -8.166], [-0.001, 1.543, -7.084], [-0.001, 4.622, -7.084], [3.078, 4.622, -7.084], [3.078, 1.543, -7.084], [4.617, 1.542, -5.983], [1.539, 1.542, -5.983], [4.617, 4.62, -5.983], [1.538, 4.62, -5.983], [1.539, 0.002, -4.912], [1.539, 3.081, -4.911], [4.617, 0.002, -4.912], [4.617, 3.08, -4.911], [3.079, 3.079, -3.81], [3.079, 0.0, -3.81], [6.157, 3.079, -3.81], [6.157, 0.0, -3.81], [3.079, 4.618, -2.721], [3.079, 1.539, -2.721], [6.157, 4.618, -2.721], [6.157, 1.539, -2.721], [4.618, 1.539, -1.633], [4.618, 4.618, -1.633], [1.539, 1.539, -1.633], [1.539, 4.618, -1.633], [4.618, 3.079, -0.544], [4.618, 0.0, -0.544], [1.539, 3.079, -0.544], [1.539, 0.0, -0.544], [0.0, 0.0, 0.544], [0.0, 3.079, 0.544], [3.079, 0.0, 0.544], [3.079, 3.079, 0.544], [0.0, 1.539, 1.633], [0.0, 4.618, 1.633], [3.079, 1.539, 1.633], [3.079, 4.618, 1.633], [1.539, 4.618, 2.721], [1.539, 1.539, 2.721], [4.618, 4.618, 2.721], [4.618, 1.539, 2.721], [1.539, 0.0, 3.81], [1.539, 3.079, 3.81], [4.618, 0.0, 3.81], [4.618, 3.079, 3.81], [3.079, 3.077, 4.89], [3.079, -0.002, 4.89], [6.158, 3.076, 4.891], [6.158, -0.001, 4.891], [3.079, 4.616, 5.992], [3.08, 1.537, 5.991], [0.0, 1.537, 5.993], [6.158, 4.616, 5.992], [1.54, 4.613, 7.063], [4.618, 1.535, 7.064], [4.619, 4.613, 7.062], [1.541, 1.535, 7.062], [4.618, 3.074, 8.164], [1.539, 3.073, 8.164], [4.618, -0.005, 8.164], [1.539, -0.004, 8.164], [3.079, 3.072, 9.244], [3.079, 6.151, 9.244], [6.158, 6.151, 9.244], [0.001, 3.072, 9.244], [6.157, 4.612, 10.495], [3.078, 1.533, 10.495], [3.078, 4.612, 10.495], [6.157, 1.533, 10.495], [1.537, 3.068, 11.334], [4.616, 3.068, 11.334], [1.537, 6.147, 11.334], [4.616, 6.147, 11.334], [3.077, 4.612, 12.968], [6.155, 4.612, 12.968], [6.155, 1.533, 12.968], [3.077, 1.533, 12.968], [4.617, -0.004, 14.416], [4.617, 3.074, 14.416], [1.538, -0.004, 14.416], [1.538, 3.075, 14.416], [3.076, 4.613, 15.687], [3.076, 1.535, 15.687], [6.155, 4.614, 15.687], [6.155, 1.535, 15.687], [1.536, -0.004, 17.08], [1.536, 3.075, 17.08], [4.615, -0.004, 17.08], [4.615, 3.075, 17.08], [3.077, 4.614, 18.494], [3.077, 1.536, 18.494], [6.155, 4.614, 18.494], [6.155, 1.536, 18.494], [1.537, -0.003, 19.755], [1.537, 3.075, 19.755], [4.615, -0.003, 19.755], [4.615, 3.075, 19.755], [3.075, 4.615, 21.171], [3.075, 1.536, 21.171], [6.154, 4.615, 21.171], [6.153, 1.536, 21.171], [1.536, -0.003, 22.56], [1.536, 3.075, 22.56], [4.615, -0.004, 22.56], [4.615, 3.076, 22.56]]}, "structure_relaxed_in_r2scan": {"lattice_angstrom": [[6.157, 0.0, 0.0], [0.0, 6.157, 0.0], [3.077, -0.004, 37.112]], "species": ["Cu", "Cu", "Cu", "Cu", "Ti", "Ti", "Ti", "Ti", "Ti", "Ti", "Ti", "Ti", "C", "C", "C", "C", "Si", "Si", "Si", "Si", "C", "C", "C", "C", "Si", "Si", "Si", "Si", "C", "C", "C", "C", "Si", "Si", "Si", "Si", "C", "C", "C", "C", "Si", "Si", "Si", "Si", "C", "C", "C", "C", "Si", "Si", "Si", "Si", "C", "C", "C", "C", "Si", "Si", "Si", "Si", "C", "C", "C", "C", "Si", "Si", "Si", "Si", "C", "C", "C", "C", "Si", "Si", "Si", "Si", "C", "C", "C", "C", "Si", "Si", "Si", "Si", "C", "C", "C", "C", "Ti", "Ti", "Ti", "Ti", "Ti", "Ti", "Ti", "Ti", "Cu", "Cu", "Cu", "Cu", "Cu", "Cu", "Cu", "Cu", "Ti", "Ti", "Ti", "Ti", "Cu", "Cu", "Cu", "Cu", "Cu", "Cu", "Cu", "Cu", "Ti", "Ti", "Ti", "Ti", "Cu", "Cu", "Cu", "Cu"], "cartesian_positions_angstrom": [[3.079, 4.618, -13.325], [3.079, 1.539, -13.325], [0.0, 1.539, -13.325], [0.0, 4.618, -13.325], [1.54, 3.079, -11.888], [4.618, 3.078, -11.888], [4.618, 0.0, -11.888], [1.54, -0.0, -11.888], [0.0, 1.539, -10.265], [3.079, 1.539, -10.265], [0.0, 4.618, -10.265], [3.079, 4.618, -10.265], [1.539, 3.078, -9.398], [1.539, -0.0, -9.398], [4.618, -0.0, -9.398], [4.618, 3.078, -9.398], [6.157, 6.157, -8.18], [6.157, 3.078, -8.18], [3.078, 3.078, -8.18], [3.078, 6.157, -8.18], [0.0, 1.539, -7.079], [0.0, 4.617, -7.079], [3.079, 4.617, -7.079], [3.079, 1.539, -7.079], [4.618, 1.539, -5.992], [1.539, 1.539, -5.992], [4.618, 4.618, -5.992], [1.539, 4.618, -5.992], [1.539, -0.0, -4.902], [1.539, 3.078, -4.902], [4.618, -0.0, -4.902], [4.618, 3.078, -4.902], [3.079, 3.079, -3.81], [3.079, 0.0, -3.81], [6.157, 3.079, -3.81], [6.157, 0.0, -3.81], [3.079, 4.618, -2.721], [3.079, 1.539, -2.721], [6.157, 4.618, -2.721], [6.157, 1.539, -2.721], [4.618, 1.539, -1.633], [4.618, 4.618, -1.633], [1.539, 1.539, -1.633], [1.539, 4.618, -1.633], [4.618, 3.079, -0.544], [4.618, 0.0, -0.544], [1.539, 3.079, -0.544], [1.539, 0.0, -0.544], [0.0, 0.0, 0.544], [0.0, 3.079, 0.544], [3.079, 0.0, 0.544], [3.079, 3.079, 0.544], [0.0, 1.539, 1.633], [0.0, 4.618, 1.633], [3.079, 1.539, 1.633], [3.079, 4.618, 1.633], [1.539, 4.618, 2.721], [1.539, 1.539, 2.721], [4.618, 4.618, 2.721], [4.618, 1.539, 2.721], [1.539, 0.0, 3.81], [1.539, 3.079, 3.81], [4.618, 0.0, 3.81], [4.618, 3.079, 3.81], [3.078, 3.078, 4.901], [3.078, -0.0, 4.901], [6.157, 3.078, 4.901], [6.157, -0.0, 4.901], [3.078, 4.617, 5.994], [3.078, 1.539, 5.995], [0.0, 1.539, 5.994], [6.157, 4.617, 5.994], [1.539, 4.617, 7.085], [4.618, 1.538, 7.085], [4.618, 4.617, 7.085], [1.539, 1.538, 7.085], [4.618, 3.077, 8.173], [1.539, 3.078, 8.173], [4.618, -0.001, 8.173], [1.539, -0.001, 8.173], [3.078, 3.077, 9.275], [3.078, 6.156, 9.275], [6.157, 6.156, 9.275], [-0.0, 3.077, 9.275], [6.157, 4.616, 10.492], [3.078, 1.537, 10.493], [3.078, 4.616, 10.492], [6.157, 1.537, 10.492], [1.539, 3.076, 11.36], [4.618, 3.076, 11.36], [1.539, 6.155, 11.36], [4.618, 6.155, 11.36], [3.078, 4.615, 12.985], [6.157, 4.615, 12.985], [6.157, 1.537, 12.985], [3.078, 1.537, 12.985], [4.617, -0.003, 14.422], [4.617, 3.076, 14.422], [1.539, -0.003, 14.422], [1.538, 3.076, 14.422], [3.078, 4.614, 15.686], [3.078, 1.536, 15.686], [6.156, 4.615, 15.686], [6.156, 1.536, 15.686], [1.538, -0.004, 17.068], [1.538, 3.075, 17.068], [4.617, -0.004, 17.068], [4.617, 3.075, 17.068], [3.077, 4.614, 18.488], [3.077, 1.536, 18.488], [6.156, 4.614, 18.488], [6.156, 1.536, 18.488], [1.538, -0.004, 19.722], [1.538, 3.074, 19.722], [4.616, -0.004, 19.722], [4.616, 3.075, 19.722], [3.077, 4.614, 21.141], [3.077, 1.535, 21.141], [6.156, 4.614, 21.141], [6.156, 1.535, 21.141], [1.538, -0.004, 22.524], [1.538, 3.074, 22.524], [4.616, -0.004, 22.524], [4.616, 3.075, 22.524]]}}], "notes_on_the_results": {"notes": ["at electron barriers under 0.02 eV the Fermi level is inside r²SCAN's own conduction band, whose electrons may hold the barrier up", "the search could add or remove atoms at the chemical potentials given, as if from a reservoir, and the interface energy includes what that gained; had the two crystals been their only source, with pure elements left over, the same cells would give 1.00 J/m², or less if those elements reacted in turn"]}, "run_times": ["structure search with the learned potential PET-MAD, 2 runs (124 to 185 atoms): 687 to 1,010 s each on 16 vCPUs (AMD EPYC, Intel Xeon).", "r²SCAN relaxation in our DFT code (124 atoms): 86 s on 16 vCPUs (AMD EPYC).", "r²SCAN single point in our DFT code (124 atoms): 250 s on 16 vCPUs (AMD EPYC)."]}